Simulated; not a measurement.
{"formula": "Zr8MnGa2", "space_group": "Immm", "property": "electric field gradients and quadrupole couplings", "method": {"name": "r²SCAN", "program": "dft", "known_error": "In our tests on 74 crystals, none a known magnet or with a U, 83 quadrupole couplings lay typically 10% from the measured ones, but small ones can be far off, and in four salts with nearly degenerate d orbitals Fe's Mössbauer splittings were mostly 1.6 to 3 times too large."}, "notes": ["The gradients are for atoms at rest. Vzz is the tensor's principal value of largest size. A coupling is the size of eQVzz/h, for the isotope's tabulated quadrupole moment Q (Stone, IAEA, INDC(NDS)-0833, 2021). A site's number counts its element's sites in the structure's order.", "The gradients are those of the magnetic state, whose order, uneven filling of the orbitals or slight distortion can give a site a gradient or an asymmetry that the structure's symmetry forbids. Where it makes a site's atoms differ, the largest is given. An NQR line leaves out the hyperfine field of that order, which would split it.", "The remaining notes are on the crystal's structure and ground state.", "r²SCAN can give a metal moments that are too large, or that the real one lacks, and can choose the wrong order."], "caution": "Some of these results are doubtful; see the notes after them.", "structure": {"cell": {"a": 4.968, "b": 6.459, "c": 14.024}, "sites": [["Zr", "4g", 0, 0.2585, 0], ["Zr", "4i", 0, 0, 0.1833], ["Zr", "8l", 0, 0.2337, 0.3675], ["Mn", "2b", 0, 0.5, 0.5], ["Ga", "4j", 0.5, 0, 0.3133]], "relaxed_in": "r²SCAN", "starting_structure": "a calculated one from the Alexandria database"}, "values": {"sites": {"Zr1": {"Vzz_1e21_V_per_m2": 2.27, "asymmetry": 0.65, "isotope": "91Zr", "quadrupole_coupling_size_MHz": 9.65, "highest_NQR_line_MHz": 2.7}, "Zr2": {"Vzz_1e21_V_per_m2": 2.81, "asymmetry": 0.7, "isotope": "91Zr", "quadrupole_coupling_size_MHz": 12.0, "highest_NQR_line_MHz": 3.33}, "Zr3": {"Vzz_1e21_V_per_m2": 5.52, "asymmetry": 0.07, "isotope": "91Zr", "quadrupole_coupling_size_MHz": 23.5, "highest_NQR_line_MHz": 7.05}, "Mn": {"Vzz_1e21_V_per_m2": 5.34, "asymmetry": 0.02, "isotope": "55Mn", "quadrupole_coupling_size_MHz": 42.6, "highest_NQR_line_MHz": 12.8}, "Ga": {"Vzz_1e21_V_per_m2": 2.39, "asymmetry": 0.72, "Vzz_axis": "along b (towards a neighbouring Zr)", "isotope": "69Ga", "quadrupole_coupling_size_MHz": 9.88, "highest_NQR_line_MHz": 5.35}}}, "ground_state": {"method": "r²SCAN", "program": "dft", "energy_above_hull_meV_per_atom": 143, "magnetic_order": "antiferromagnetic"}, "notes_on_the_results": {"notes": ["By Löwdin's projections, Ga's p orbital along the axis of Vzz holds 0.86 electrons, and the two across it 0.91 each on average. These counts move charge from anions to cations, so they compare only between sites with like neighbours, and to about 0.03 electron. In our tests an imbalance of under 0.2 electron followed the gradient poorly.", "At Zr1, Zr2, Zr3 and Mn, a coarser mesh of k-points may change the gradient by up to a quarter, or by 0.04 × 10²¹ V/m² where it is small.", "The remaining notes are on the crystal's structure and ground state.", "In its magnetic order, a distortion shifts atoms by up to 0.05 Å, which is averaged out in the structure that is given."]}, "run_times": {"this_property": ["r²SCAN single point with electric field gradients, 2 runs (22 atoms, spin-polarised): 2.2 min (240 k-points) and 3.2 min (525 k-points) on 16 vCPUs (AMD EPYC).", "r²SCAN single point (22 atoms, 240 k-points, spin-polarised): 2.6 min on 16 vCPUs (AMD EPYC).", "Together these used 2.1 vCPU-hours."]}}